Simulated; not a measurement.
{"material": "amorphous Hf₀.₈Ba₀.₂O₁.₈ on 4H-SiC", "family": "amorphous insulators on GaN and silicon carbide", "design": {"channel": "4H-SiC", "host": "Hf", "guest": "Ba", "share": 0.2, "nitrogen": 0}, "what": "one periodic stack of amorphous Hf₀.₈Ba₀.₂O₁.₈ and 4H-SiC(0001), with two interfaces", "formula": "Ba7Hf28C120H24O75Si120", "method": "Quenched from the melt with the learned potential PET-MAD, and partly relaxed in r²SCAN with the channel's inner planes held. The barriers use this stack's line-up, HSE06 edges for the channel, and dielectric-dependent PBE0 edges for the vibrating glass. The channel is two mirrored halves, whose backs are capped with hydrogen and face each other across a gap.", "check_against_measurements": {"summary": "Barriers for holes were compared with 18 photoemission values from three groups, mostly of simple oxides on GaN. A change of insulator within one group's values was 0.63 eV off, against 1.03 eV for predicting no change, but among the metal oxides alone it was hardly better than predicting no change. Barriers for electrons failed the same check (1.6 eV off, no better than no change), and oxynitrides, the interface's own dipole and the other properties are unchecked.", "properties": {"barrier for holes": {"bar": "missed, with an error in a change of 0.63 eV, where 0.5 was allowed and predicting no change gives 1.03", "least_change_taken_as_resolved": "0.65 eV"}}, "failed": {"barrier for electrons": "an error in a change of 1.63 eV, against a bar of 0.50 and 1.60 for predicting no change"}}, "known_limit": "Against 12 measured cases on GaN and SiC, ten of this method's conduction edges were within about 0.8 eV, as often high as low. MgO's was about 3 eV too low, and that of an oxide of Al and Ti 1.5 eV too high. So a change in the barrier for electrons between insulators was no better than predicting none.", "caveats": ["By our own rule, a cell is partly crystallised if its cations' strongest Bragg peak is over half a perfect crystal's. Glassy ones have 0.15 to 0.4 of it, and some lie between.", "The hybrid's gaps of these glasses can miss those of real films by about 2 eV either way. Silica's is 9.9 eV against a measured 8.9 (Afanas'ev and Stesmans, 2000), and MgO's barriers on GaN are 2.3 eV for holes and 0.1 for electrons, against a measured 1.2 and 2.8 (Supardan and colleagues, 2019)."], "against_photoemission": "This very pair wasn't compared. In the check's HfO₂ on 4H-SiC, the insulator's conduction edge over the channel's valence edge is 0.23 eV above one group's measured value, and the barrier for holes is 0.57 eV above one group's measured value. This design may miss by another amount.", "quench_ps": 13.8, "partly_crystallised": false, "strongest_bragg_peak_of_the_cations": 0.268, "barriers_ev": {"electrons": 0.3, "holes": 2.72}, "r2scan_gap_at_one_k_point_ev": 2.431, "largest_force_left_ev_angstrom": 0.062, "structure_from_learned_potential": {"lattice_angstrom": [[9.228, 5.328, 0.0], [-9.228, 5.328, 0.0], [0.0, 0.0, 46.267]], "sites_fractional": [["Si", 0.0022, 0.5074, 0.5928], ["Si", 0.1679, 0.8375, 0.5923], ["Si", 0.9981, 0.0005, 0.5926], ["Si", 0.1672, 0.3391, 0.5912], ["Si", 0.3302, 0.67, 0.5917], ["Si", 0.333, 0.1721, 0.5917], ["Si", 0.4985, 0.5026, 0.5913], ["Si", 0.664, 0.8325, 0.5927], ["Si", 0.5047, 0.004, 0.592], ["Si", 0.6655, 0.3392, 0.5939], ["Si", 0.8344, 0.6684, 0.5934], ["Si", 0.8362, 0.174, 0.5945], ["C", 0.1677, 0.673, 0.5781], ["C", 0.3355, 0.005, 0.5793], ["C", 0.1649, 0.1681, 0.5788], ["C", 0.3338, 0.5044, 0.5781], ["C", 0.5003, 0.8357, 0.5786], ["C", 0.4989, 0.3363, 0.5787], ["C", 0.6673, 0.6682, 0.579], ["C", 0.8318, 0.0017, 0.5801], ["C", 0.6687, 0.1728, 0.5798], ["C", 0.8319, 0.5022, 0.5792], ["C", 0.0003, 0.8357, 0.5791], ["C", 0.0009, 0.3382, 0.5788], ["Si", 0.1667, 0.6677, 0.5378], ["Si", 0.3337, 0.0007, 0.5381], ["Si", 0.166, 0.1665, 0.5379], ["Si", 0.3332, 0.5008, 0.5376], ["Si", 0.5001, 0.8338, 0.5379], ["Si", 0.5, 0.3337, 0.5379], ["Si", 0.667, 0.6669, 0.5381], ["Si", 0.833, 0.0004, 0.5386], ["Si", 0.6675, 0.1683, 0.5386], ["Si", 0.8328, 0.5, 0.5384], ["Si", 0.9999, 0.8334, 0.5381], ["Si", 0.9996, 0.334, 0.5382], ["C", 0.1667, 0.5, 0.5244], ["C", 0.3333, 0.8333, 0.5244], ["C", 0.1667, 1.0, 0.5244], ["C", 0.3333, 0.3333, 0.5244], ["C", 0.5, 0.6667, 0.5244], ["C", 0.5, 0.1667, 0.5244], ["C", 0.6667, 0.5, 0.5244], ["C", 0.8333, 0.8333, 0.5244], ["C", 0.6667, 1.0, 0.5244], ["C", 0.8333, 0.3333, 0.5244], ["C", 0.0, 0.6667, 0.5244], ["C", 0.0, 0.1667, 0.5244], ["Si", 0.1667, 0.5, 0.4835], ["Si", 0.3333, 0.8333, 0.4835], ["Si", 0.1667, 1.0, 0.4835], ["Si", 0.3333, 0.3333, 0.4835], ["Si", 0.5, 0.6667, 0.4835], ["Si", 0.5, 0.1667, 0.4835], ["Si", 0.6667, 0.5, 0.4835], ["Si", 0.8333, 0.8333, 0.4835], ["Si", 0.6667, 1.0, 0.4835], ["Si", 0.8333, 0.3333, 0.4835], ["Si", 0.0, 0.6667, 0.4835], ["Si", 0.0, 0.1667, 0.4835], ["C", 0.1667, 0.6667, 0.4698], ["C", 0.3333, 0.0, 0.4698], ["C", 0.1667, 0.1667, 0.4698], ["C", 0.3333, 0.5, 0.4698], ["C", 0.5, 0.8333, 0.4698], ["C", 0.5, 0.3333, 0.4698], ["C", 0.6667, 0.6667, 0.4698], ["C", 0.8333, 0.0, 0.4698], ["C", 0.6667, 0.1667, 0.4698], ["C", 0.8333, 0.5, 0.4698], ["C", 0.0, 0.8333, 0.4698], ["C", 0.0, 0.3333, 0.4698], ["Si", 0.1667, 0.6667, 0.429], ["Si", 0.3333, 0.0, 0.429], ["Si", 0.1667, 0.1667, 0.429], ["Si", 0.3333, 0.5, 0.429], ["Si", 0.5, 0.8333, 0.429], ["Si", 0.5, 0.3333, 0.429], ["Si", 0.6667, 0.6667, 0.429], ["Si", 0.8333, 0.0, 0.429], ["Si", 0.6667, 0.1667, 0.429], ["Si", 0.8333, 0.5, 0.429], ["Si", 0.0, 0.8333, 0.429], ["Si", 0.0, 0.3333, 0.429], ["C", 1.0, 0.5, 0.4156], ["C", 0.1667, 0.8333, 0.4156], ["C", 0.0, 0.0, 0.4156], ["C", 0.1667, 0.3333, 0.4156], ["C", 0.3333, 0.6667, 0.4156], ["C", 0.3333, 0.1667, 0.4156], ["C", 0.5, 0.5, 0.4156], ["C", 0.6667, 0.8333, 0.4156], ["C", 0.5, 1.0, 0.4156], ["C", 0.6667, 0.3333, 0.4156], ["C", 0.8333, 0.6667, 0.4156], ["C", 0.8333, 0.1667, 0.4156], ["Si", 1.0, 0.5, 0.3746], ["Si", 0.1667, 0.8333, 0.3746], ["Si", 0.0, 0.0, 0.3746], ["Si", 0.1667, 0.3333, 0.3746], ["Si", 0.3333, 0.6667, 0.3746], ["Si", 0.3333, 0.1667, 0.3746], ["Si", 0.5, 0.5, 0.3746], ["Si", 0.6667, 0.8333, 0.3746], ["Si", 0.5, 1.0, 0.3746], ["Si", 0.6667, 0.3333, 0.3746], ["Si", 0.8333, 0.6667, 0.3746], ["Si", 0.8333, 0.1667, 0.3746], ["C", 0.1667, 0.6667, 0.361], ["C", 0.3333, 0.0, 0.361], ["C", 0.1667, 0.1667, 0.361], ["C", 0.3333, 0.5, 0.361], ["C", 0.5, 0.8333, 0.361], ["C", 0.5, 0.3333, 0.361], ["C", 0.6667, 0.6667, 0.361], ["C", 0.8333, 0.0, 0.361], ["C", 0.6667, 0.1667, 0.361], ["C", 0.8333, 0.5, 0.361], ["C", 0.0, 0.8333, 0.361], ["C", 0.0, 0.3333, 0.361], ["H", 0.1667, 0.6667, 0.3379], ["H", 0.3333, 0.0, 0.3379], ["H", 0.1667, 0.1667, 0.3379], ["H", 0.3333, 0.5, 0.3379], ["H", 0.5, 0.8333, 0.3379], ["H", 0.5, 0.3333, 0.3379], ["H", 0.6667, 0.6667, 0.3379], ["H", 0.8333, 0.0, 0.3379], ["H", 0.6667, 0.1667, 0.3379], ["H", 0.8333, 0.5, 0.3379], ["H", 0.0, 0.8333, 0.3379], ["H", 0.0, 0.3333, 0.3379], ["Si", 0.0009, 0.5038, 0.9997], ["Si", 0.1644, 0.8385, 0.001], ["Si", 0.9978, 0.0033, 0.0008], ["Si", 0.1667, 0.3357, 0.0011], ["Si", 0.3314, 0.6711, 0.9997], ["Si", 0.3287, 0.1679, 0.9983], ["Si", 0.4996, 0.5036, 0.9987], ["Si", 0.66, 0.834, 0.0021], ["Si", 0.5002, 0.0044, 0.9999], ["Si", 0.6659, 0.3367, 0.9979], ["Si", 0.8302, 0.6723, 0.9991], ["Si", 0.8329, 0.1711, 0.9999], ["C", 0.1647, 0.6699, 0.0139], ["C", 0.3333, 0.0044, 0.0131], ["C", 0.1647, 0.1677, 0.0139], ["C", 0.3342, 0.5041, 0.013], ["C", 0.496, 0.8367, 0.0143], ["C", 0.4982, 0.3349, 0.0119], ["C", 0.6642, 0.6679, 0.014], ["C", 0.8311, 0.0032, 0.0135], ["C", 0.6672, 0.172, 0.0131], ["C", 0.8323, 0.5041, 0.0119], ["C", 0.9961, 0.836, 0.0137], ["C", 0.9989, 0.3364, 0.0137], ["Si", 0.1663, 0.667, 0.0544], ["Si", 0.3336, 0.0011, 0.0541], ["Si", 0.1666, 0.1666, 0.0545], ["Si", 0.334, 0.501, 0.0541], ["Si", 0.4988, 0.8338, 0.0547], ["Si", 0.4997, 0.3334, 0.0535], ["Si", 0.6661, 0.6663, 0.0545], ["Si", 0.8333, 0.0009, 0.0545], ["Si", 0.6668, 0.168, 0.0541], ["Si", 0.833, 0.5007, 0.0537], ["Si", 0.9989, 0.8334, 0.0545], ["Si", 0.9996, 0.3339, 0.0544], ["C", 0.1667, 0.5, 0.0679], ["C", 0.3333, 0.8333, 0.0679], ["C", 0.1667, 1.0, 0.0679], ["C", 0.3333, 0.3333, 0.0679], ["C", 0.5, 0.6667, 0.0679], ["C", 0.5, 0.1667, 0.0679], ["C", 0.6667, 0.5, 0.0679], ["C", 0.8333, 0.8333, 0.0679], ["C", 0.6667, 1.0, 0.0679], ["C", 0.8333, 0.3333, 0.0679], ["C", 0.0, 0.6667, 0.0679], ["C", 0.0, 0.1667, 0.0679], ["Si", 0.1667, 0.5, 0.1088], ["Si", 0.3333, 0.8333, 0.1088], ["Si", 0.1667, 1.0, 0.1088], ["Si", 0.3333, 0.3333, 0.1088], ["Si", 0.5, 0.6667, 0.1088], ["Si", 0.5, 0.1667, 0.1088], ["Si", 0.6667, 0.5, 0.1088], ["Si", 0.8333, 0.8333, 0.1088], ["Si", 0.6667, 1.0, 0.1088], ["Si", 0.8333, 0.3333, 0.1088], ["Si", 0.0, 0.6667, 0.1088], ["Si", 0.0, 0.1667, 0.1088], ["C", 0.1667, 0.6667, 0.1225], ["C", 0.3333, 0.0, 0.1225], ["C", 0.1667, 0.1667, 0.1225], ["C", 0.3333, 0.5, 0.1225], ["C", 0.5, 0.8333, 0.1225], ["C", 0.5, 0.3333, 0.1225], ["C", 0.6667, 0.6667, 0.1225], ["C", 0.8333, 0.0, 0.1225], ["C", 0.6667, 0.1667, 0.1225], ["C", 0.8333, 0.5, 0.1225], ["C", 0.0, 0.8333, 0.1225], ["C", 0.0, 0.3333, 0.1225], ["Si", 0.1667, 0.6667, 0.1633], ["Si", 0.3333, 0.0, 0.1633], ["Si", 0.1667, 0.1667, 0.1633], ["Si", 0.3333, 0.5, 0.1633], ["Si", 0.5, 0.8333, 0.1633], ["Si", 0.5, 0.3333, 0.1633], ["Si", 0.6667, 0.6667, 0.1633], ["Si", 0.8333, 0.0, 0.1633], ["Si", 0.6667, 0.1667, 0.1633], ["Si", 0.8333, 0.5, 0.1633], ["Si", 0.0, 0.8333, 0.1633], ["Si", 0.0, 0.3333, 0.1633], ["C", 1.0, 0.5, 0.1768], ["C", 0.1667, 0.8333, 0.1768], ["C", 0.0, 0.0, 0.1768], ["C", 0.1667, 0.3333, 0.1768], ["C", 0.3333, 0.6667, 0.1768], ["C", 0.3333, 0.1667, 0.1768], ["C", 0.5, 0.5, 0.1768], ["C", 0.6667, 0.8333, 0.1768], ["C", 0.5, 1.0, 0.1768], ["C", 0.6667, 0.3333, 0.1768], ["C", 0.8333, 0.6667, 0.1768], ["C", 0.8333, 0.1667, 0.1768], ["Si", 1.0, 0.5, 0.2177], ["Si", 0.1667, 0.8333, 0.2177], ["Si", 0.0, 0.0, 0.2177], ["Si", 0.1667, 0.3333, 0.2177], ["Si", 0.3333, 0.6667, 0.2177], ["Si", 0.3333, 0.1667, 0.2177], ["Si", 0.5, 0.5, 0.2177], ["Si", 0.6667, 0.8333, 0.2177], ["Si", 0.5, 1.0, 0.2177], ["Si", 0.6667, 0.3333, 0.2177], ["Si", 0.8333, 0.6667, 0.2177], ["Si", 0.8333, 0.1667, 0.2177], ["C", 0.1667, 0.6667, 0.2313], ["C", 0.3333, 0.0, 0.2313], ["C", 0.1667, 0.1667, 0.2313], ["C", 0.3333, 0.5, 0.2313], ["C", 0.5, 0.8333, 0.2313], ["C", 0.5, 0.3333, 0.2313], ["C", 0.6667, 0.6667, 0.2313], ["C", 0.8333, 0.0, 0.2313], ["C", 0.6667, 0.1667, 0.2313], ["C", 0.8333, 0.5, 0.2313], ["C", 0.0, 0.8333, 0.2313], ["C", 0.0, 0.3333, 0.2313], ["H", 0.1667, 0.6667, 0.2544], ["H", 0.3333, 0.0, 0.2544], ["H", 0.1667, 0.1667, 0.2544], ["H", 0.3333, 0.5, 0.2544], ["H", 0.5, 0.8333, 0.2544], ["H", 0.5, 0.3333, 0.2544], ["H", 0.6667, 0.6667, 0.2544], ["H", 0.8333, 0.0, 0.2544], ["H", 0.6667, 0.1667, 0.2544], ["H", 0.8333, 0.5, 0.2544], ["H", 0.0, 0.8333, 0.2544], ["H", 0.0, 0.3333, 0.2544], ["Hf", 0.2283, 0.7341, 0.7091], ["O", 0.8443, 0.6802, 0.6285], ["O", 0.0412, 0.3208, 0.7433], ["O", 0.1758, 0.8562, 0.6283], ["O", 0.2952, 0.8351, 0.7926], ["Hf", 0.3086, 0.1172, 0.7095], ["Hf", 0.4364, 0.2231, 0.8775], ["O", 0.0148, 0.5061, 0.9639], ["O", 0.0719, 0.7271, 0.856], ["O", 0.5217, 0.089, 0.794], ["O", 0.3582, 0.0287, 0.848], ["O", 0.4176, 0.7825, 0.7378], ["Hf", 0.9912, 0.7656, 0.8221], ["O", 0.3319, 0.288, 0.8507], ["O", 0.3501, 0.839, 0.9157], ["O", 0.8689, 0.8394, 0.6843], ["Hf", 0.3228, 0.036, 0.776], ["O", 0.3095, 0.2987, 0.6829], ["O", 0.132, 0.6396, 0.7474], ["O", 0.1676, 0.0148, 0.6742], ["O", 0.4817, 0.2077, 0.7389], ["O", 0.4713, 0.1899, 0.6777], ["O", 0.6502, 0.3507, 0.6292], ["O", 0.3248, 0.6779, 0.9647], ["O", 0.3674, 0.7821, 0.8602], ["Hf", 0.4779, 0.6674, 0.652], ["O", 0.6951, 0.4527, 0.6873], ["O", 0.5111, 0.3911, 0.9048], ["O", 0.8046, 0.6872, 0.8452], ["O", 0.3213, 0.2221, 0.79], ["O", 0.2064, 0.2052, 0.7351], ["Hf", 0.1758, 0.703, 0.9399], ["Hf", 0.7753, 0.3514, 0.8833], ["Hf", 0.1452, 0.182, 0.6529], ["O", 0.0474, 0.7059, 0.6889], ["Hf", 0.542, 0.6954, 0.721], ["O", 0.0357, 0.2298, 0.6823], ["Hf", 0.1563, 0.0926, 0.9319], ["O", 0.2282, 0.9487, 0.7382], ["O", 0.8362, 0.1794, 0.9638], ["Ba", 0.8955, 0.0914, 0.8701], ["O", 0.5024, 0.0002, 0.6276], ["Ba", 0.6756, 0.0814, 0.7478], ["O", 0.8224, 0.533, 0.903], ["O", 0.591, 0.1776, 0.8995], ["Ba", 0.4379, 0.6538, 0.9124], ["O", 0.6447, 0.5868, 0.7419], ["O", 0.6523, 0.8314, 0.9672], ["Ba", 0.9229, 0.8122, 0.736], ["Ba", 0.9009, 0.4002, 0.6675], ["Hf", 0.2588, 0.8681, 0.8805], ["O", 0.341, 0.5028, 0.7485], ["Hf", 0.6429, 0.4139, 0.7279], ["O", 0.154, 0.4771, 0.7903], ["Hf", 0.5305, 0.3872, 0.6599], ["O", 0.7079, 0.9594, 0.9165], ["O", 0.348, 0.9289, 0.6902], ["O", 0.4709, 0.7306, 0.804], ["O", 0.2733, 0.064, 0.9005], ["Ba", 0.5503, 0.5207, 0.8217], ["O", 0.0129, 0.5286, 0.6267], ["Hf", 0.3136, 0.6677, 0.7735], ["O", 0.3299, 0.6672, 0.6269], ["Hf", 0.1894, 0.3668, 0.7101], ["O", 0.332, 0.1778, 0.6285], ["Hf", 0.4507, 0.8893, 0.825], ["O", 0.5179, 0.0182, 0.9648], ["O", 0.5139, 0.5095, 0.9629], ["O", 0.1548, 0.5288, 0.9154], ["O", 0.0726, 0.1961, 0.8083], ["O", 0.0034, 0.0003, 0.629], ["Hf", 0.9087, 0.7408, 0.8862], ["O", 0.7142, 0.8747, 0.732], ["O", 0.5198, 0.7981, 0.6848], ["O", 0.9897, 0.9981, 0.9643], ["O", 0.6224, 0.3229, 0.849], ["O", 0.306, 0.1611, 0.9633], ["O", 0.1563, 0.8409, 0.9661], ["O", 0.8538, 0.2658, 0.9116], ["Hf", 0.9688, 0.4684, 0.77], ["O", 0.1051, 0.2266, 0.9137], ["Hf", 0.1851, 0.1202, 0.8267], ["O", 0.8236, 0.2765, 0.7878], ["Hf", 0.655, 0.4956, 0.9363], ["O", 0.1774, 0.3374, 0.6264], ["O", 0.8161, 0.6807, 0.963], ["Hf", 0.6622, 0.1011, 0.9337], ["O", 0.866, 0.3131, 0.8505], ["O", 0.6459, 0.8133, 0.6284], ["O", 0.0304, 0.9539, 0.8493], ["O", 0.1621, 0.3295, 0.9663], ["Ba", 0.769, 0.0017, 0.67], ["Hf", 0.8033, 0.8608, 0.9392], ["O", 0.8174, 0.4139, 0.7384], ["Hf", 0.1791, 0.3076, 0.7729], ["O", 0.7149, 0.6928, 0.9115], ["Hf", 0.3557, 0.0096, 0.6514], ["O", 0.5159, 0.5557, 0.6845], ["O", 0.124, 0.9467, 0.7966], ["O", 0.4952, 0.5043, 0.6274], ["O", 0.966, 0.9314, 0.9088], ["O", 0.6593, 0.0282, 0.8356], ["O", 0.2249, 0.556, 0.6936], ["Hf", 0.0391, 0.3491, 0.9364], ["O", 0.9254, 0.6056, 0.7926], ["Hf", 0.988, 0.8056, 0.6586], ["Hf", 0.6996, 0.2187, 0.8217], ["O", 0.0822, 0.7669, 0.9087], ["O", 0.6699, 0.3458, 0.9617], ["O", 0.8411, 0.1805, 0.6291]]}, "structure_after_r2scan": {"lattice_angstrom": [[9.228, 5.328, 0.0], [-9.228, 5.328, 0.0], [0.0, 0.0, 46.267]], "sites_fractional": [["Si", 0.0015, 0.5069, 0.5934], ["Si", 0.17, 0.8343, 0.5916], ["Si", 0.9987, 0.9964, 0.5928], ["Si", 0.1676, 0.3343, 0.5924], ["Si", 0.3311, 0.6656, 0.5921], ["Si", 0.3363, 0.1681, 0.5919], ["Si", 0.4997, 0.4975, 0.5912], ["Si", 0.6621, 0.8266, 0.5925], ["Si", 0.5059, 0.0002, 0.5914], ["Si", 0.6675, 0.3343, 0.5929], ["Si", 0.8342, 0.6653, 0.5929], ["Si", 0.835, 0.1672, 0.5948], ["C", 0.1686, 0.6689, 0.5783], ["C", 0.337, 0.0019, 0.579], ["C", 0.1667, 0.165, 0.5794], ["C", 0.3338, 0.4998, 0.5787], ["C", 0.4998, 0.8315, 0.5785], ["C", 0.5002, 0.3323, 0.5785], ["C", 0.6671, 0.6643, 0.5788], ["C", 0.8316, 0.9969, 0.5804], ["C", 0.6699, 0.1685, 0.5793], ["C", 0.8325, 0.4996, 0.5789], ["C", 0.0016, 0.8327, 0.5791], ["C", 0.0012, 0.3357, 0.5802], ["Si", 0.1669, 0.6669, 0.5378], ["Si", 0.334, 0.0005, 0.5379], ["Si", 0.1665, 0.1661, 0.5381], ["Si", 0.3331, 0.5, 0.5379], ["Si", 0.5, 0.8329, 0.5379], ["Si", 0.5, 0.333, 0.5377], ["Si", 0.6669, 0.6662, 0.538], ["Si", 0.8327, 0.9993, 0.5387], ["Si", 0.6679, 0.1675, 0.5383], ["Si", 0.833, 0.4997, 0.5382], ["Si", 0.0, 0.8329, 0.5381], ["Si", 0.9998, 0.3339, 0.5388], ["C", 0.1667, 0.5, 0.5244], ["C", 0.3333, 0.8333, 0.5244], ["C", 0.1667, 1.0, 0.5244], ["C", 0.3333, 0.3333, 0.5244], ["C", 0.5, 0.6667, 0.5244], ["C", 0.5, 0.1667, 0.5244], ["C", 0.6667, 0.5, 0.5244], ["C", 0.8333, 0.8333, 0.5244], ["C", 0.6667, 1.0, 0.5244], ["C", 0.8333, 0.3333, 0.5244], ["C", 0.0, 0.6667, 0.5244], ["C", 0.0, 0.1667, 0.5244], ["Si", 0.1667, 0.5, 0.4835], ["Si", 0.3333, 0.8333, 0.4835], ["Si", 0.1667, 1.0, 0.4835], ["Si", 0.3333, 0.3333, 0.4835], ["Si", 0.5, 0.6667, 0.4835], ["Si", 0.5, 0.1667, 0.4835], ["Si", 0.6667, 0.5, 0.4835], ["Si", 0.8333, 0.8333, 0.4835], ["Si", 0.6667, 1.0, 0.4835], ["Si", 0.8333, 0.3333, 0.4835], ["Si", 0.0, 0.6667, 0.4835], ["Si", 0.0, 0.1667, 0.4835], ["C", 0.1667, 0.6667, 0.4698], ["C", 0.3333, 0.0, 0.4698], ["C", 0.1667, 0.1667, 0.4698], ["C", 0.3333, 0.5, 0.4698], ["C", 0.5, 0.8333, 0.4698], ["C", 0.5, 0.3333, 0.4698], ["C", 0.6667, 0.6667, 0.4698], ["C", 0.8333, 0.0, 0.4698], ["C", 0.6667, 0.1667, 0.4698], ["C", 0.8333, 0.5, 0.4698], ["C", 0.0, 0.8333, 0.4698], ["C", 0.0, 0.3333, 0.4698], ["Si", 0.1667, 0.6667, 0.429], ["Si", 0.3333, 0.0, 0.429], ["Si", 0.1667, 0.1667, 0.429], ["Si", 0.3333, 0.5, 0.429], ["Si", 0.5, 0.8333, 0.429], ["Si", 0.5, 0.3333, 0.429], ["Si", 0.6667, 0.6667, 0.429], ["Si", 0.8333, 0.0, 0.429], ["Si", 0.6667, 0.1667, 0.429], ["Si", 0.8333, 0.5, 0.429], ["Si", 0.0, 0.8333, 0.429], ["Si", 0.0, 0.3333, 0.429], ["C", 1.0, 0.5, 0.4156], ["C", 0.1667, 0.8333, 0.4156], ["C", 0.0, 0.0, 0.4156], ["C", 0.1667, 0.3333, 0.4156], ["C", 0.3333, 0.6667, 0.4156], ["C", 0.3333, 0.1667, 0.4156], ["C", 0.5, 0.5, 0.4156], ["C", 0.6667, 0.8333, 0.4156], ["C", 0.5, 1.0, 0.4156], ["C", 0.6667, 0.3333, 0.4156], ["C", 0.8333, 0.6667, 0.4156], ["C", 0.8333, 0.1667, 0.4156], ["Si", 1.0, 0.5, 0.3746], ["Si", 0.1667, 0.8333, 0.3746], ["Si", 0.0, 0.0, 0.3746], ["Si", 0.1667, 0.3333, 0.3746], ["Si", 0.3333, 0.6667, 0.3746], ["Si", 0.3333, 0.1667, 0.3746], ["Si", 0.5, 0.5, 0.3746], ["Si", 0.6667, 0.8333, 0.3746], ["Si", 0.5, 1.0, 0.3746], ["Si", 0.6667, 0.3333, 0.3746], ["Si", 0.8333, 0.6667, 0.3746], ["Si", 0.8333, 0.1667, 0.3746], ["C", 0.1667, 0.6667, 0.361], ["C", 0.3333, 0.0, 0.361], ["C", 0.1667, 0.1667, 0.361], ["C", 0.3333, 0.5, 0.361], ["C", 0.5, 0.8333, 0.361], ["C", 0.5, 0.3333, 0.361], ["C", 0.6667, 0.6667, 0.361], ["C", 0.8333, 0.0, 0.361], ["C", 0.6667, 0.1667, 0.361], ["C", 0.8333, 0.5, 0.361], ["C", 0.0, 0.8333, 0.361], ["C", 0.0, 0.3333, 0.361], ["H", 0.1667, 0.6667, 0.3379], ["H", 0.3333, 0.0, 0.3379], ["H", 0.1667, 0.1667, 0.3379], ["H", 0.3333, 0.5, 0.3379], ["H", 0.5, 0.8333, 0.3379], ["H", 0.5, 0.3333, 0.3379], ["H", 0.6667, 0.6667, 0.3379], ["H", 0.8333, 0.0, 0.3379], ["H", 0.6667, 0.1667, 0.3379], ["H", 0.8333, 0.5, 0.3379], ["H", 0.0, 0.8333, 0.3379], ["H", 0.0, 0.3333, 0.3379], ["Si", 0.0006, 0.4988, 0.9996], ["Si", 0.1646, 0.8347, 1.0], ["Si", 0.9971, 0.9989, 0.0008], ["Si", 0.1678, 0.3334, 0.0015], ["Si", 0.3324, 0.6674, 0.9998], ["Si", 0.3287, 0.1644, 0.9987], ["Si", 0.5002, 0.5, 0.9983], ["Si", 0.6618, 0.8323, 0.0017], ["Si", 0.5007, 0.0007, 0.9995], ["Si", 0.6659, 0.3323, 0.9985], ["Si", 0.83, 0.6666, 0.9992], ["Si", 0.8331, 0.1672, 0.0002], ["C", 0.1649, 0.667, 0.0133], ["C", 0.3332, 0.0005, 0.0127], ["C", 0.1644, 0.1645, 0.0139], ["C", 0.3355, 0.5015, 0.0131], ["C", 0.497, 0.8336, 0.014], ["C", 0.4982, 0.3319, 0.0119], ["C", 0.6646, 0.6655, 0.0135], ["C", 0.8317, 0.0003, 0.0137], ["C", 0.667, 0.1681, 0.0131], ["C", 0.8327, 0.5002, 0.012], ["C", 0.997, 0.8322, 0.0133], ["C", 0.9992, 0.3329, 0.0138], ["Si", 0.1663, 0.6667, 0.0542], ["Si", 0.3335, 0.0001, 0.0539], ["Si", 0.1663, 0.1659, 0.0545], ["Si", 0.3345, 0.5007, 0.0541], ["Si", 0.499, 0.8332, 0.0545], ["Si", 0.4995, 0.3329, 0.0536], ["Si", 0.666, 0.6659, 0.0543], ["Si", 0.8333, 0.0004, 0.0546], ["Si", 0.6667, 0.1672, 0.0541], ["Si", 0.8332, 0.5001, 0.0538], ["Si", 0.9991, 0.8327, 0.0543], ["Si", 0.9995, 0.3332, 0.0545], ["C", 0.1667, 0.5, 0.0679], ["C", 0.3333, 0.8333, 0.0679], ["C", 0.1667, 1.0, 0.0679], ["C", 0.3333, 0.3333, 0.0679], ["C", 0.5, 0.6667, 0.0679], ["C", 0.5, 0.1667, 0.0679], ["C", 0.6667, 0.5, 0.0679], ["C", 0.8333, 0.8333, 0.0679], ["C", 0.6667, 1.0, 0.0679], ["C", 0.8333, 0.3333, 0.0679], ["C", 0.0, 0.6667, 0.0679], ["C", 0.0, 0.1667, 0.0679], ["Si", 0.1667, 0.5, 0.1088], ["Si", 0.3333, 0.8333, 0.1088], ["Si", 0.1667, 1.0, 0.1088], ["Si", 0.3333, 0.3333, 0.1088], ["Si", 0.5, 0.6667, 0.1088], ["Si", 0.5, 0.1667, 0.1088], ["Si", 0.6667, 0.5, 0.1088], ["Si", 0.8333, 0.8333, 0.1088], ["Si", 0.6667, 1.0, 0.1088], ["Si", 0.8333, 0.3333, 0.1088], ["Si", 0.0, 0.6667, 0.1088], ["Si", 0.0, 0.1667, 0.1088], ["C", 0.1667, 0.6667, 0.1225], ["C", 0.3333, 0.0, 0.1225], ["C", 0.1667, 0.1667, 0.1225], ["C", 0.3333, 0.5, 0.1225], ["C", 0.5, 0.8333, 0.1225], ["C", 0.5, 0.3333, 0.1225], ["C", 0.6667, 0.6667, 0.1225], ["C", 0.8333, 0.0, 0.1225], ["C", 0.6667, 0.1667, 0.1225], ["C", 0.8333, 0.5, 0.1225], ["C", 0.0, 0.8333, 0.1225], ["C", 0.0, 0.3333, 0.1225], ["Si", 0.1667, 0.6667, 0.1633], ["Si", 0.3333, 0.0, 0.1633], ["Si", 0.1667, 0.1667, 0.1633], ["Si", 0.3333, 0.5, 0.1633], ["Si", 0.5, 0.8333, 0.1633], ["Si", 0.5, 0.3333, 0.1633], ["Si", 0.6667, 0.6667, 0.1633], ["Si", 0.8333, 0.0, 0.1633], ["Si", 0.6667, 0.1667, 0.1633], ["Si", 0.8333, 0.5, 0.1633], ["Si", 0.0, 0.8333, 0.1633], ["Si", 0.0, 0.3333, 0.1633], ["C", 1.0, 0.5, 0.1768], ["C", 0.1667, 0.8333, 0.1768], ["C", 0.0, 0.0, 0.1768], ["C", 0.1667, 0.3333, 0.1768], ["C", 0.3333, 0.6667, 0.1768], ["C", 0.3333, 0.1667, 0.1768], ["C", 0.5, 0.5, 0.1768], ["C", 0.6667, 0.8333, 0.1768], ["C", 0.5, 1.0, 0.1768], ["C", 0.6667, 0.3333, 0.1768], ["C", 0.8333, 0.6667, 0.1768], ["C", 0.8333, 0.1667, 0.1768], ["Si", 1.0, 0.5, 0.2177], ["Si", 0.1667, 0.8333, 0.2177], ["Si", 0.0, 0.0, 0.2177], ["Si", 0.1667, 0.3333, 0.2177], ["Si", 0.3333, 0.6667, 0.2177], ["Si", 0.3333, 0.1667, 0.2177], ["Si", 0.5, 0.5, 0.2177], ["Si", 0.6667, 0.8333, 0.2177], ["Si", 0.5, 1.0, 0.2177], ["Si", 0.6667, 0.3333, 0.2177], ["Si", 0.8333, 0.6667, 0.2177], ["Si", 0.8333, 0.1667, 0.2177], ["C", 0.1667, 0.6667, 0.2313], ["C", 0.3333, 0.0, 0.2313], ["C", 0.1667, 0.1667, 0.2313], ["C", 0.3333, 0.5, 0.2313], ["C", 0.5, 0.8333, 0.2313], ["C", 0.5, 0.3333, 0.2313], ["C", 0.6667, 0.6667, 0.2313], ["C", 0.8333, 0.0, 0.2313], ["C", 0.6667, 0.1667, 0.2313], ["C", 0.8333, 0.5, 0.2313], ["C", 0.0, 0.8333, 0.2313], ["C", 0.0, 0.3333, 0.2313], ["H", 0.1667, 0.6667, 0.2544], ["H", 0.3333, 0.0, 0.2544], ["H", 0.1667, 0.1667, 0.2544], ["H", 0.3333, 0.5, 0.2544], ["H", 0.5, 0.8333, 0.2544], ["H", 0.5, 0.3333, 0.2544], ["H", 0.6667, 0.6667, 0.2544], ["H", 0.8333, 0.0, 0.2544], ["H", 0.6667, 0.1667, 0.2544], ["H", 0.8333, 0.5, 0.2544], ["H", 0.0, 0.8333, 0.2544], ["H", 0.0, 0.3333, 0.2544], ["Hf", 0.2386, 0.7013, 0.7094], ["O", 0.8413, 0.6754, 0.6281], ["O", 0.031, 0.262, 0.745], ["O", 0.1828, 0.8511, 0.6278], ["O", 0.291, 0.7796, 0.7924], ["Hf", 0.2953, 0.0687, 0.711], ["Hf", 0.434, 0.1928, 0.8791], ["O", 0.013, 0.4953, 0.9638], ["O", 0.0744, 0.6712, 0.8544], ["O", 0.5143, 0.0318, 0.795], ["O", 0.3436, 0.9928, 0.8472], ["O", 0.4177, 0.737, 0.7389], ["Hf", 0.9867, 0.7005, 0.8212], ["O", 0.3224, 0.2434, 0.8508], ["O", 0.3462, 0.8135, 0.9145], ["O", 0.8878, 0.8063, 0.6847], ["Hf", 0.319, 0.9817, 0.7758], ["O", 0.3095, 0.2714, 0.6854], ["O", 0.1272, 0.5809, 0.746], ["O", 0.1719, 0.9886, 0.6735], ["O", 0.466, 0.139, 0.7406], ["O", 0.4772, 0.173, 0.6819], ["O", 0.6545, 0.3377, 0.6282], ["O", 0.3265, 0.6709, 0.9646], ["O", 0.3675, 0.7464, 0.8599], ["Hf", 0.4742, 0.6465, 0.6521], ["O", 0.708, 0.4244, 0.6853], ["O", 0.502, 0.3629, 0.9051], ["O", 0.8017, 0.6372, 0.8433], ["O", 0.315, 0.1657, 0.791], ["O", 0.1968, 0.1531, 0.7363], ["Hf", 0.1729, 0.6851, 0.9401], ["Hf", 0.7749, 0.3224, 0.8824], ["Hf", 0.1553, 0.1667, 0.6527], ["O", 0.0565, 0.6661, 0.6886], ["Hf", 0.5347, 0.6359, 0.7211], ["O", 0.0368, 0.2011, 0.6827], ["Hf", 0.1572, 0.0638, 0.9328], ["O", 0.2179, 0.8888, 0.7378], ["O", 0.8375, 0.1719, 0.9639], ["Ba", 0.9125, 0.0733, 0.8709], ["O", 0.5066, 0.9962, 0.627], ["Ba", 0.6737, 0.0082, 0.7495], ["O", 0.8131, 0.5021, 0.9018], ["O", 0.5925, 0.1534, 0.9001], ["Ba", 0.4333, 0.6287, 0.913], ["O", 0.6208, 0.4994, 0.7387], ["O", 0.6605, 0.8359, 0.9666], ["Ba", 0.9092, 0.7206, 0.734], ["Ba", 0.9173, 0.3748, 0.666], ["Hf", 0.2521, 0.8306, 0.8788], ["O", 0.3374, 0.4556, 0.748], ["Hf", 0.6291, 0.3359, 0.7231], ["O", 0.1494, 0.4194, 0.7905], ["Hf", 0.5389, 0.3688, 0.6589], ["O", 0.7125, 0.9375, 0.9148], ["O", 0.3499, 0.895, 0.6888], ["O", 0.4676, 0.6764, 0.8036], ["O", 0.2727, 0.0328, 0.9012], ["Ba", 0.5454, 0.4666, 0.8203], ["O", 0.0074, 0.5378, 0.6275], ["Hf", 0.3051, 0.6116, 0.7732], ["O", 0.3306, 0.6599, 0.6276], ["Hf", 0.1879, 0.3274, 0.712], ["O", 0.3426, 0.1713, 0.6295], ["Hf", 0.4526, 0.8366, 0.8237], ["O", 0.519, 0.0099, 0.9643], ["O", 0.5158, 0.5028, 0.9623], ["O", 0.1526, 0.5085, 0.9158], ["O", 0.063, 0.1281, 0.8091], ["O", 0.0062, 0.9948, 0.6291], ["Hf", 0.9049, 0.7152, 0.8851], ["O", 0.7089, 0.7969, 0.7365], ["O", 0.5312, 0.7683, 0.6872], ["O", 0.987, 0.9871, 0.9644], ["O", 0.6151, 0.2786, 0.8487], ["O", 0.3062, 0.1536, 0.9636], ["O", 0.156, 0.8339, 0.9646], ["O", 0.8558, 0.2401, 0.9105], ["Hf", 0.961, 0.4026, 0.7681], ["O", 0.1058, 0.2013, 0.9158], ["Hf", 0.1862, 0.0587, 0.8289], ["O", 0.8148, 0.2181, 0.7878], ["Hf", 0.6513, 0.4758, 0.9357], ["O", 0.1767, 0.3258, 0.6279], ["O", 0.8149, 0.6678, 0.9629], ["Hf", 0.6656, 0.0749, 0.9337], ["O", 0.8615, 0.2741, 0.8498], ["O", 0.6371, 0.7979, 0.6281], ["O", 0.0302, 0.896, 0.8532], ["O", 0.1686, 0.3316, 0.9668], ["Ba", 0.7845, 0.9668, 0.6691], ["Hf", 0.8047, 0.8387, 0.9392], ["O", 0.808, 0.3481, 0.7363], ["Hf", 0.1685, 0.2444, 0.7751], ["O", 0.715, 0.6709, 0.9103], ["Hf", 0.3618, 0.9952, 0.6521], ["O", 0.5287, 0.5319, 0.6821], ["O", 0.1207, 0.8885, 0.7982], ["O", 0.4958, 0.4904, 0.6273], ["O", 0.967, 0.9054, 0.9094], ["O", 0.6586, 0.9812, 0.836], ["O", 0.2422, 0.5236, 0.6941], ["Hf", 0.0381, 0.3293, 0.9369], ["O", 0.9216, 0.542, 0.7916], ["Hf", 0.9982, 0.7664, 0.6577], ["Hf", 0.6941, 0.1696, 0.8222], ["O", 0.0759, 0.7356, 0.9069], ["O", 0.6703, 0.3388, 0.9625], ["O", 0.8364, 0.1643, 0.6295]]}, "definitions": "The barrier for holes is the channel's valence edge less the insulator's, and that for electrons is the insulator's conduction edge less the channel's. By our own rule, the glass's valence edge passes over one filled level for every 20 anions, which in oxides usually puts it 0.2 to 0.7 eV under the highest, and with nitrogen can put it further. Its conduction edge passes over up to as many empty levels that are spread over fewer than ten atoms.", "run_times": ["r²SCAN and HSE06 on the channel's crystal (8 atoms): 8 s on 16 vCPUs (Intel Xeon).", "melt, quench and vibrations of the glass with PET-MAD, 6 runs (98 atoms): 853 to 956 s each on 4 vCPUs (Intel Xeon).", "r²SCAN relaxation of the glass in the DFT code, 6 runs (98 atoms): 169 to 1,075 s each on 16 vCPUs (AMD EPYC, Intel Xeon).", "levels of the glass in the DFT code, once with HSE06 and twice with dielectric-dependent PBE0, 6 runs (98 atoms): 490 to 875 s each on 16 vCPUs (AMD EPYC, Intel Xeon).", "melt and quench of the insulator on the channel with PET-MAD, 10 runs (278 atoms): 714 to 2,203 s each on 16 vCPUs (AMD EPYC, Intel Xeon).", "r²SCAN relaxation of the stack in the DFT code, 10 runs (374 atoms): 234 to 487 s each on 16 vCPUs (AMD EPYC, Intel Xeon)."]}